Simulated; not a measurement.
{"formula": "Ag2SnTe2S", "space_group": "Cmc2_1", "property": "relaxed structure and formation energy", "method": {"name": "r²SCAN+rVV10", "program": "dft", "known_error": "On compounds with a large volume per atom in our tests, it missed measured formation enthalpies by 0.06 eV per atom and volumes by 1.7% on average. Its competing phases and elements may have used any of our builds. Put on one zero, their energies agreed within 0.13 meV per atom in nine of ten, but about one magnetic run in fifty ended in another state."}, "notes": ["A learned potential took the relaxation's first steps, and DFT finished it. No distortion of lower symmetry was looked for, except any that an order of spins or orbitals brings, so the crystal may be unstable against one.", "The values with spin–orbit coupling rest on a further run, with no atom moved. All the others leave it out.", "The hull is built from a list of measured and predicted phases of these elements, in the same method. Most of those were relaxed by a learned potential and then loosely by DFT, which in a few left the potential's cell as it was.", "In our tests the cohesive energies of 22 transition metals missed by 0.4 eV per atom on average, and a compound carries its elements' errors in proportion.", "The formation energy is relative to fcc Ag, grey Sn, trigonal Te and orthorhombic S₈.", "Our list of phases has no other structure of this formula, so none was compared.", "r²SCAN+rVV10 puts Cu's and Ag's filled d levels too high, so such a compound's gap is typically 0.6 to 1.1 eV too narrow, and can close."], "caution": "Some of these results are doubtful; see the notes after them.", "values": {"formation_energy_eV_per_atom": -0.158, "energy_above_hull_meV_per_atom": 72, "cohesive_energy_eV_per_atom": 3.14, "band_gap_eV": 0.17, "gap_is_direct": false, "least_direct_gap_eV": 0.26, "density_g_per_cm3": 5.82, "volume_Å3_per_atom": 29.57, "magnetic_order": "none", "formation_energy_with_spin_orbit_eV_per_atom": -0.154, "band_gap_with_spin_orbit_eV": 0.13, "least_direct_gap_with_spin_orbit_eV": 0.19, "dimensions_of_bonding": 3, "is_polar": true, "nearest_neighbours_Å": {"Sn–S": 2.51, "Ag–S": 2.53, "Sn–Te": 2.71}, "neighbours": {"Ag": "1 S at 2.53 Å and 3 Te (1 at 2.75, 1 at 2.77 and 1 at 2.84 Å) [AgSTe₃ tetrahedron, angles 100 to 118°]", "Sn": "2 S at 2.51 and 2.56 Å and 2 Te at 2.71 Å [SnS₂Te₂ tetrahedron]", "Te": "1 Sn at 2.71 Å and 3 Ag (1 at 2.75, 1 at 2.77 and 1 at 2.84 Å)", "S": "2 Sn at 2.51 and 2.56 Å and 2 Ag at 2.53 Å"}, "shortest_distances_of_other_pairs_Å": {"Ag–Ag": 3.86}, "lowest_mixture_of_other_formulas": [{"formula": "Ag2Te", "space_group": "P2_1/c", "share_of_atoms": 0.375, "formation_energy_eV_per_atom": -0.081, "structure_is_from": "the Materials Project"}, {"formula": "AgSnTe2", "space_group": "R-3m", "share_of_atoms": 0.333, "formation_energy_eV_per_atom": -0.208, "structure_is_by_analogy": true}, {"formula": "SnS2", "space_group": "P-3m1", "share_of_atoms": 0.25, "formation_energy_eV_per_atom": -0.521, "structure_is_from": "the Materials Project"}, {"formula": "Te", "share_of_atoms": 0.042}], "energy_above_that_mixture_meV_per_atom": 72}, "structure": {"cell": {"a": 13.343, "b": 7.507, "c": 7.085}, "sites": [["Ag", "8b", 0.1448, 0.1743, 0], ["Sn", "4a", 0, 0.3425, 0.4975], ["Te", "8b", 0.1694, 0.1762, 0.6142], ["S", "4a", 0, 0.3503, 0.1368]], "relaxed_in": "r²SCAN+rVV10", "before_relaxation": {"source": "a calculated one from the Alexandria database", "space_group": "Cmc2_1", "cell": {"a": 13.534, "b": 7.618, "c": 7.193}, "sites": [["Ag", "8b", 0.1487, 0.1776, 0], ["Sn", "4a", 0, 0.3432, 0.495], ["Te", "8b", 0.1682, 0.1728, 0.6146], ["S", "4a", 0, 0.3492, 0.1332]]}}, "notes_on_the_results": {"notes": ["With a gap as narrow as this crystal's, r²SCAN+rVV10 can put the wrong valley lowest, as it does in Ge.", "Through its 3 Te and 1 S, Ag shares corners with 7 Ag (Ag–S/Te–Ag 99 to 113°) and 5 Sn. Through its 2 Te and 2 S, Sn shares corners with 10 Ag and 2 Sn (Sn–S–Sn 114°).", "No moments survive from a start with parallel spins.", "The band gap is indirect, from a point near k = (1, 0.2, 0) to Γ. The least direct gap lies at Γ. Here k is in the reciprocal axes of the conventional cell.", "Spin–orbit coupling changes the gap by at most a third, and on average narrows the direct gaps by under a third of the least one, so the bands are taken not to be inverted by it."]}, "run_times": {"relaxation_and_ground_state": ["The learned potential PET-MAD, first guess at the structure, which DFT may not use (12 atoms): 12 s on 4 vCPUs (AMD EPYC).", "r²SCAN+rVV10 single point, 6 runs (12 atoms): from 14 s (36 k-points) to 40 s (120 k-points) on 4 vCPUs (AMD EPYC), summing to 2.5 min.", "r²SCAN+rVV10 relaxation (12 atoms, 72 k-points, 6 steps): 18 s on 16 vCPUs (AMD EPYC).", "r²SCAN+rVV10 single point with band energies (12 atoms, 72 k-points, bands at 85 k-points): 22 s on 16 vCPUs (AMD EPYC).", "r²SCAN+rVV10 single point with band energies, 2 runs (12 atoms, 72 k-points): 27 s (bands at 4 k-points) and 35 s (bands at 12 k-points) on 4 vCPUs (AMD EPYC).", "r²SCAN+rVV10+SOC single point with band energies, 2 runs (12 atoms, 36 k-points): 24 s (bands at 12 k-points) and 27 s (with a search for the band edges over many further k-points) on 16 vCPUs (AMD EPYC).", "Together these used 39 vCPU-minutes."]}}